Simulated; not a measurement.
{"formula": "Na2(O2)Cl", "space_group": "C2/m", "property": "electric field gradients and quadrupole couplings", "method": {"name": "r²SCAN", "program": "dft", "known_error": "In our tests on 74 crystals, none a known magnet or with a U, 83 quadrupole couplings lay typically 10% from the measured ones, but small ones can be far off, and in four salts with nearly degenerate d orbitals Fe's Mössbauer splittings were mostly 1.6 to 3 times too large."}, "notes": ["The gradients are for atoms at rest. Vzz is the tensor's principal value of largest size. A coupling is the size of eQVzz/h, for the isotope's tabulated quadrupole moment Q (Stone, IAEA, INDC(NDS)-0833, 2021).", "The gradients are those of the magnetic state, whose order, uneven filling of the orbitals or slight distortion can give a site a gradient or an asymmetry that the structure's symmetry forbids. Where it makes a site's atoms differ, the largest is given. An NQR line leaves out the hyperfine field of that order, which would split it.", "The remaining notes are on the crystal's structure and ground state.", "Where the moments lie on non-metals, the gap in r²SCAN can be far narrower than a hybrid functional's.", "r²SCAN can choose the wrong magnetic order, or give one to a crystal that really has none."], "caution": "Some of these results are doubtful; see the notes after them.", "structure": {"cell": {"a": 7.211, "b": 3.889, "c": 6.356, "beta": 108.13}, "sites": [["Na", "4i", 0.2516, 0, 0.7406], ["Cl", "2a", 0, 0, 0], ["O", "4i", 0.4039, 0, 0.4493]], "relaxed_in": "r²SCAN", "starting_structure": "a calculated one from the Alexandria database"}, "values": {"sites": {"Na": {"Vzz_1e21_V_per_m2": -0.56, "asymmetry": 0.95, "isotope": "23Na", "quadrupole_coupling_size_MHz": 1.4, "highest_NQR_line_MHz": 0.796}, "Cl": {"Vzz_1e21_V_per_m2": 0.7, "asymmetry": 0.37, "Vzz_axis": "along a", "isotope": "35Cl", "quadrupole_coupling_size_MHz": 1.37, "highest_NQR_line_MHz": 0.703}, "O": {"Vzz_1e21_V_per_m2": -25.2, "asymmetry": 0.85, "isotope": "17O", "quadrupole_coupling_size_MHz": 15.6, "highest_NQR_line_MHz": 4.22}}}, "ground_state": {"method": "r²SCAN", "program": "dft", "energy_above_hull_meV_per_atom": 7, "magnetic_order": "ferromagnetic", "kind_of_order_is_decided_in_this_method": false}, "notes_on_the_results": {"notes": ["By Löwdin's projections, Cl's p orbital along the axis of Vzz holds 1.92 electrons, and the two across it 1.93 each on average. These counts move charge from anions to cations, so they compare only between sites with like neighbours, and to about 0.03 electron. In our tests an imbalance of under 0.2 electron followed the gradient poorly.", "Where the asymmetry is near 1, Vzz's sign and axis say little.", "The remaining notes are on the crystal's structure and ground state.", "The magnetic order is undecided, since the lowest states are too close to rank with confidence."]}, "run_times": {"this_property": ["r²SCAN single point with electric field gradients (5 atoms, 480 k-points, spin-polarised): 25 s on 4 vCPUs (AMD EPYC).", "r²SCAN single point (5 atoms, 480 k-points, spin-polarised): 39 s on 4 vCPUs (Intel Xeon).", "Together these used 4.3 vCPU-minutes."]}}